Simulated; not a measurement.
{"formula": "Ta3N5", "space_group": "Cmcm", "property": "point defect", "of": {"defect": "H on N's site", "site": ["N", "8f", 0, 0.047, 0.1188]}, "method": {"name": "HSE06 supercell at one k-point, with the atoms relaxed from where r²SCAN left them after a search in PBEsol, and corrected for its size, with r²SCAN's changes of energy in a larger supercell of 160 atoms", "program": "VASP 6.6.1, with our DFT code for the band gap and the permittivities, and pydefect 0.10.1 for the correction", "known_error": "This sort of defect wasn't checked systematically, but donors' levels deeper than 0.1 eV were 0.3 eV from measured ones on average, and anion vacancies' 0.5 eV; those tests had no larger supercell and no relaxation in the hybrid. This method failed a later check on impurities of many sorts, though it would have passed without the cases in Ge. It missed 11 of 52 measured levels, and we allowed at most a fifth. With each missed one put at a band edge, it was off by 17% of the gap on average, and a guess of mid-gap by 24%. That leaves out 54 more, which it hadn't settled or hadn't been run for. Of the 33 in hosts other than Ge it missed 2, and was off by 9%, against that guess's 24%."}, "notes": ["Only the nearest neighbours are listed, so longer bonds may be left out. An element's sites are numbered in the order in which the structure lists them.", "A shallow level's depth isn't the hybrid's own, since the model takes its mass and permittivity from the study in r²SCAN.", "The remaining notes are on the crystal's structure and ground state.", "The gap in r²SCAN is typically 20 to 30% too narrow, by our tests."], "caution": "Some of these results are doubtful; see the notes after them.", "values": {"host_band_gap_eV": 2.24, "stable_charges": [2, 1, 0], "further_charges_may_be_stable": true, "transition_levels": [{"charges": "+2/+1", "above_valence_band_eV": 2.22, "below_conduction_band_eV": 0.01, "kind": "shallow donor"}, {"charges": "+1/0", "above_valence_band_eV": 2.24, "below_conduction_band_eV": 0.0, "kind": "shallow donor"}]}, "structure": {"cell": {"a": 3.873, "b": 10.26, "c": 10.296}, "sites": [["Ta", "4c", 0, 0.1968, 0.25], ["Ta", "8f", 0, 0.1334, 0.56], ["N", "4c", 0, 0.7631, 0.25], ["N", "8f", 0, 0.047, 0.1188], ["N", "8f", 0, 0.3079, 0.0741]], "relaxed_in": "r²SCAN", "starting_structure": "a measured one from the Crystallography Open Database"}, "ground_state": {"method": "r²SCAN", "program": "our DFT code", "energy_above_hull_meV_per_atom": 0, "magnetic_order": "none"}, "notes_on_the_results": {"notes": ["Charges from +2 to 0 were calculated, in a supercell of 80 atoms whose images lie 10.3 Å apart. There, at one mean-value k-point, away from Γ, VASP relaxed 36 defect structures with PBEsol, and then, with r²SCAN, the best at each charge that the defect held. A relaxation stops, often at its first step in the second functional, once it is predicted to gain under 4 meV more in the first or 8 meV in the second, and that gain is counted. One that runs out of steps may have up to 50 meV left. The size correction (after Kumagai and Oba) uses a static permittivity of 33 to 56 by axis. Each of three sites of N had its own search through the charges. The numbers here are for the site N2, on which the defect costs least in r²SCAN, to within 0.05 eV, at a charge of +2.", "VASP then relaxed the perfect cell and two of the defect's structures in HSE06, on the same lattice. The perfect cell's atoms moved by up to 0.01 Å, which gained 0.02 eV, and the defect's structures were given the same moves beforehand. The valence-band top is the perfect cell's highest level, moved by r²SCAN's step from its k-point to the true top, and the gap of 2.2 eV is HSE06's by our DFT code. These values leave out spin–orbit coupling, which hardly changes the ground state's gap.", "With r²SCAN, VASP also relaxed the states that are stable or nearly so in a larger supercell, of 160 atoms whose images lie 12.9 Å apart, and corrected them likewise. That changed their energies by −0.04 eV at +2. HSE06 wasn't run in that cell, and its energies at those charges are given the same changes.", "As the Fermi level rises through the gap, the defect's charge goes from +2 to +1, then 0. (+2/+1) is shallow: no deeper state of its electron was found, and a hydrogen-like model with a calculated band mass of 0.46 free-electron masses binds it by roughly 0.014 eV. (+1/0) is shallow: no deeper state of its electron was found, and a hydrogen-like model with a calculated band mass of 0.46 free-electron masses binds it by under 0.01 eV. No negative state was found to be stable in the gap.", "Counting from the valence-band top, the study from r²SCAN's energies, in the same gap, has (+2/+1) shallow, about 0.014 eV from the conduction-band bottom by a hydrogen-like model; (+1/0) shallow, under 0.01 eV from the conduction-band bottom by a hydrogen-like model.", "At a charge of +2, it has 3 Ta at 2.09 to 2.31 Å and 1 N at 2.46 Å, where N had 3 Ta at 1.95 to 2.05 Å and 1 N at 2.62 Å.", "In HSE06 some of the charge is in a band at a charge of +1, so that state is left out.", "The defect's own relaxation in HSE06 gained 0.01 eV at +2.", "No run was made at a negative charge, since the search stops where PBEsol shows no level of the defect's own for more electrons, so such a state isn't ruled out.", "The levels on the other sites are only for information, and are from r²SCAN's energies in the first supercell, counted from HSE06's valence-band top. On N3 it costs 0.01 eV less in mid-gap, and has (+2/+1) shallow, about 0.014 eV from the conduction-band bottom by a hydrogen-like model; (+1/0) shallow, under 0.01 eV from the conduction-band bottom by a hydrogen-like model. On N1 it costs 0.28 eV more in mid-gap, and has (+2/+1) shallow, about 0.014 eV from the conduction-band bottom by a hydrogen-like model; (+1/0) shallow, under 0.01 eV from the conduction-band bottom by a hydrogen-like model.", "These further numbers aren't settled. A state at a charge of +1 isn't counted, since some of the charge is in a band. If it is counted, then by HSE06's own states, at +2 and +1, (+2/+1) lies 0.26 eV inside the conduction band. The energy of so spread an electron depends on the cell. At its one k-point, the perfect crystal's lowest empty level lies 0.55 eV above the conduction-band bottom, and the electron gains up to 0.13 eV by exchange with itself.", "The functionals r²SCAN, HSE06 and DD-RSH-CAM agree that this defect can turn positive (a donor level), and that it is stable at a charge of +2, +1 and 0. A level counts here however deep it is, and needn't dope the crystal. Further charges may be stable in each. Of the levels that can be compared, (+2/+1) differs most: r²SCAN, HSE06 and DD-RSH-CAM make it shallow by the same hydrogen-like model, and differ by 1% of the gap. These results aren't independent: each hybrid starts from r²SCAN's structures and spins and tries no other charge, and r²SCAN takes HSE06's band edges."]}, "run_times": {"this_property": ["Our DFT code, r²SCAN single point (16 atoms, 48 k-points): 7 s on 4 vCPUs (AMD EPYC).", "Our DFT code, HSE06 single point with band energies (16 atoms, 81 k-points, bands at 10 k-points): 2.4 min on 16 vCPUs (AMD EPYC).", "Our DFT code, r²SCAN single point with band energies (16 atoms, 96 k-points, bands at 4 k-points): 10 s on 4 vCPUs (AMD EPYC).", "Our DFT code, r²SCAN DFPT Γ-point phonons, permittivity and Born charges with their ground state (16 atoms, 80 k-points, further k-points of its own for the field's response): 58 s on 16 vCPUs (Intel Xeon).", "pydefect, finite-size charge corrections, 24 runs: 2 to 3 s each on 4 vCPUs, summing to 51 s.", "Its runs, timed or not, include those on the perfect crystal, and the semilocal search for the defect's structures."]}}